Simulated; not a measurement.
{"formula": "K3Ga3As4", "space_group": "Pnna", "property": "effective masses", "method": {"name": "r²SCAN+rVV10 without spin–orbit coupling or phonons, as the bare bands' conductivity masses, averaged over each edge's carriers at 300 K", "program": "The DFT code and BoltzTraP2 26.3.1", "known_error": "In our tests against HSE06 with spin–orbit coupling, r²SCAN's mean masses were 8% off for the electrons of 12 semiconductors and 13% off for the holes of nine, which were mostly too light."}, "notes": ["A carrier's mass is the harmonic mean over directions.", "The distance to the next band is the least at one k-point, among the states within 0.1 eV of the edge.", "The remaining notes are on the crystal's structure and ground state.", "The gap in r²SCAN+rVV10 is typically 20 to 30% too narrow, by our tests."], "structure": {"cell": {"a": 6.614, "b": 14.84, "c": 10.632}, "sites": [["K", "4c", 0.25, 0, 0.079], ["K", "8e", 0.0636, 0.0936, 0.62], ["Ga", "4d", 0.3113, 0.25, 0.25], ["Ga", "8e", 0.0952, 0.7165, 0.611], ["As", "8e", 0.0439, 0.136, 0.3065], ["As", "8e", 0.0439, 0.1756, 0.905]], "relaxed_in": "r²SCAN+rVV10", "starting_structure": "a measured one from the Crystallography Open Database"}, "values": {"electron_mass_mₑ": 0.15, "electron_masses_by_direction_mₑ": {"along a": 0.12, "along c": 0.15, "along b": 0.21}, "electron_density_of_states_mass_mₑ": 0.15, "effective_density_of_conduction_states_at_300_K_per_cm3": 1.4e+18, "conduction_bottom_at": "Γ", "distance_to_the_next_conduction_band_eV": 0.2, "hole_mass_mₑ": 0.82, "hole_masses_by_direction_mₑ": {"along a": 0.45, "along c": 0.79, "along b": 5.5}, "hole_density_of_states_mass_mₑ": 1.4, "effective_density_of_valence_states_at_300_K_per_cm3": 4.2e+19, "valence_top_at": "Γ", "distance_to_the_next_valence_band_eV": 0.0}, "ground_state": {"method": "r²SCAN+rVV10", "program": "dft", "energy_above_hull_meV_per_atom": 0, "magnetic_order": "none"}, "run_times": {"this_property": ["r²SCAN+rVV10 single point with band energies, 6 runs (40 atoms, 12 k-points): from 20 s (bands at 18 k-points) to 5.2 min (bands at 320 k-points) on 16 vCPUs, summing to 12 min.", "BoltzTraP2, band interpolation and Boltzmann transport (40 atoms, 10 bands, 467 irreducible k-points): 6 s on 4 vCPUs (AMD EPYC).", "Together these used 3.1 vCPU-hours."]}}